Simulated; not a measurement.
{"formula": "YNiO3", "space_group": "P6_3cm", "property": "altermagnetism and spin splitting", "method": {"name": "r²SCAN+U (U = 2.4 eV on Ni)", "program": "dft", "known_error": "Its classing of a given order agreed with a second analysis for all 137 antiferromagnets in our tests, and r²SCAN overstated the largest splitting by 40% in the one metal that we set against photoemission (Yang et al., arXiv:2405.12575)."}, "notes": ["These values belong to the calculated collinear order, which may well not be the real one, and another order would have others.", "The remaining notes are on the crystal's structure and ground state.", "r²SCAN+U can choose the wrong magnetic order, or give one to a crystal that really has none."], "caution": "Some of these results are doubtful; see the notes after them.", "values": {"is_altermagnet": true, "largest_spin_moment_within_a_sphere_μB": 1.13, "wave_type": "g", "mean_splitting_in_the_top_1_eV_of_filled_states_eV": 0.008, "mean_splitting_in_the_bottom_1_eV_of_empty_states_eV": 0.0, "largest_splitting_in_those_filled_states_eV": 0.058, "largest_spin_polarisation_of_a_current_percent": 0, "is_clearly_below_other_sorts_of_order": false, "best_other_order_less_best_altermagnet_meV_per_magnetic_atom": 0.1}, "measured": ["Measured on YNiO3 (phase not stated): ordered moment 1.4 μB (for Ni, Ni2+ site, expanded octahedra, neutron diffraction).", "Measured on YNiO3 (monoclinic perovskite, P21/c): ordered moment 1.4 μB (for Ni, Ni2+ site of charge-disproportionated structure)."], "structure": {"cell": {"a": 6.099, "c": 11.31}, "sites": [["Y", "2a", 0, 0, 0], ["Y", "4b", "1/3", "2/3", 0.0426], ["Ni", "6c", 0.3348, 0, 0.275], ["O", "2a", 0, 0, 0.296], ["O", "4b", "1/3", "2/3", 0.258], ["O", "6c", 0.3078, 0, 0.113], ["O", "6c", 0.3576, 0, 0.4373]], "relaxed_in": "r²SCAN+U (U = 2.4 eV on Ni)", "starting_structure": "a calculated one from the Alexandria database"}, "ground_state": {"method": "r²SCAN+U", "program": "dft", "energy_above_hull_meV_per_atom": 126, "magnetic_order": "antiferromagnetic", "kind_of_order_is_decided_in_this_method": false}, "notes_on_the_results": {"notes": ["In the calculated order, spins are parallel out to 3.54 Å, and opposed in all of the Ni–Ni pairs at 6.01 Å and in none at 6.10 Å. The real crystal's pattern can be another.", "It is an altermagnet, of g-wave type. No translation or inversion takes one spin's atoms to the other's, but a sixfold screw rotation does. So the two spins' bands are split, with a sign that changes across four surfaces through Γ. Of the orders that were searched, the best that isn't an altermagnet lies within 4 meV per Ni of it, which is too close to rank. That compares the best order of each sort on the structure and k-points of the search's rougher runs, and so leaves out what each gains by relaxing. The two oppose about the same shares of the near pairs of spins, so a list of orders by those shares may show them as one. An order that alternates from cell to cell is no altermagnet. For each of the 3 distinct ways to double the cell, the one that is most like this order was also run, with no atom moved from this order's own relaxed structure. The lowest of those, which alternates across the (001) planes, lies within 4 meV per Ni of it, which is too close to rank. The energy that is given for the best other order counts the lowest of the doubled cells too.", "The splittings leave out spin–orbit coupling, and are between each band and the same band of the other spin at its k-point. A mean splitting is over a mesh of 251 k-points that is skewed to keep off the planes where symmetry allows no splitting. The largest splitting found in the top 1 eV of the filled states is 0.058 eV, between −0.71 and −0.65 eV from the Fermi level, at a point near k = (0.4, 0.17, 0.18). Bands are paired in order of energy, which understates a splitting where they cross. By its symmetry, a current is unpolarised in every direction. Here k is in the reciprocal axes of the conventional cell.", "The remaining notes are on the crystal's structure and ground state.", "The crystal lies 126 meV per atom above another structure of this formula, one from the Materials Project in space group Pnma.", "The magnetic order is undecided, since the lowest states are too close to rank with confidence.", "The crystal comes out as a metal with its U, which suits insulators: a U favours moments, and an order of charges or orbitals that would open a gap can be missed."]}, "run_times": {"this_property": ["r²SCAN+U single point with band energies (30 atoms, 320 k-points, bands at 125 k-points, spin-polarised): 2.4 min on 16 vCPUs (AMD EPYC).", "r²SCAN+U single point, 4 runs (spin-polarised): from 36 s (30 atoms, 144 k-points) to 10 min (60 atoms, 72 k-points) on 16 vCPUs (AMD EPYC), summing to 18 min.", "Together these used 5.4 vCPU-hours."]}}